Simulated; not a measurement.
{"formula": "Co5FeS8", "space_group": "F-43m", "property": "effective masses", "method": {"name": "r²SCAN without spin–orbit coupling or phonons, as the bare bands' conductivity masses, averaged over each edge's carriers at 300 K", "program": "The DFT code and BoltzTraP2 26.3.1", "known_error": "Our tests don't cover masses that fail their checks, or that are from a gap under 0.1 eV."}, "notes": ["Carrier masses, by BoltzTraP2 on the DFT code's bands in r²SCAN without spin–orbit coupling, whose gap is 0.06 eV. They are averaged over the carriers in all of a band edge's valleys at 300 K, with one relaxation time, and over magnetic domains. Below, k is in the reciprocal axes of the conventional cell. The figures in these notes are only a guide, and aren't given as values.", "The remaining notes are on the crystal's structure and ground state.", "r²SCAN's large moments can open a gap in a chalcogenide or pnictide of Fe, Co or Ni that is really a metal, as FeSe is, though a real gap may also be over twice as wide.", "r²SCAN can choose the wrong magnetic order, or give one to a crystal that really has none."], "caution": "Some of these results are doubtful; see the notes after them.", "values": {"electron_mass_mₑ": null, "hole_mass_mₑ": null}, "structure": {"cell": {"a": 9.485}, "sites": [["Co", "4a", 0, 0, 0], ["Co", "16e", 0.625, 0.625, 0.625], ["Fe", "4c", 0.25, 0.25, 0.25], ["S", "16e", 0.3877, 0.3877, 0.3877], ["S", "16e", 0.863, 0.863, 0.863]], "relaxed_in": "r²SCAN", "starting_structure": "a calculated one from the Alexandria database"}, "ground_state": {"method": "r²SCAN", "program": "dft", "energy_above_hull_meV_per_atom": 11, "magnetic_order": "ferrimagnetic", "kind_of_order_is_decided_in_this_method": false}, "notes_on_the_results": {"notes": ["Electrons, whose edge lies at a point near k = (1, 0.12, 0): 1.26 mₑ in all directions. Their band comes within 0.02 eV of that edge at a point near k = (1, 0.13, 0). Their density-of-states mass, that of one band with both spins which would hold as many carriers as all their valleys do, is 3.65 mₑ. At the edge's own wavevector, the next band of its spin lies 0.03 eV higher. Among the states within 0.1 eV of the edge, that vertical distance falls to zero. The other spin's edge lies about 0.03 eV higher.", "Holes, whose edge lies at L: 1.05 mₑ in all directions. Their density-of-states mass, that of one band with both spins which would hold as many carriers as all their valleys do, is 2.35 mₑ. At the edge's own wavevector, the next band of its spin lies 1.04 eV lower. Among the states within 0.1 eV of the edge, that vertical distance falls to about 0.59 eV. The other spin's edge lies about 0.44 eV lower.", "With a gap under 0.1 eV the masses are unsure, since a slight error in the levels could close it, or change a light mass greatly.", "The remaining notes are on the crystal's structure and ground state.", "The magnetic order is undecided, since the states that were compared may fill their orbitals differently.", "A distortion to a lower symmetry strains the crystal by up to 0.3% and shifts atoms by up to 0.01 Å, which is averaged out in the structure that is given."]}, "run_times": {"this_property": ["r²SCAN single point with band energies, 7 runs (14 atoms, 432 k-points, spin-polarised): from 22 s (bands at 1 k-point) to 1.9 min (bands at 320 k-points) on 16 vCPUs (AMD EPYC), summing to 6.3 min.", "BoltzTraP2, band interpolation and Boltzmann transport (14 atoms, 10 bands, 469 irreducible k-points): 13 s on 4 vCPUs (Intel Xeon).", "Together these used 1.7 vCPU-hours."]}}